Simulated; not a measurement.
{"formula": "Zr2In3", "space_group": "P4/m", "property": "electric field gradients and quadrupole couplings", "method": {"name": "r²SCAN", "program": "dft", "known_error": "In our tests on 74 crystals, 83 quadrupole couplings of various elements lay typically 10% from the measured ones, and within 25% four times in five, though small ones can be far off."}, "notes": ["The gradients are for atoms at rest. Vzz is the tensor's principal value of largest size. A coupling is the size of eQVzz/h, for the isotope's tabulated quadrupole moment Q (Stone, IAEA, INDC(NDS)-0833, 2021). A site's number counts its element's sites in the structure's order.", "Spin–orbit coupling is left out, which can move the gradients at and beside In. In our tests it moved some heavy elements' by next to nothing, and Bi's in Bi₂Se₃ by over half."], "caution": "Some of these results are doubtful; see the notes after them.", "structure": {"cell": {"a": 7.035, "c": 4.476}, "sites": [["Zr", "4j", 0.1972, 0.3764, 0], ["In", "1a", 0, 0, 0], ["In", "1d", 0.5, 0.5, 0.5], ["In", "4k", 0.1041, 0.6848, 0.5]], "relaxed_in": "r²SCAN", "starting_structure": "a calculated one, made by putting other elements into a structure from the Materials Project or the Crystallography Open Database and relaxing it with the learned potential PET-OMat"}, "values": {"sites": {"Zr": {"Vzz_1e21_V_per_m2": -4.92, "asymmetry": 0.83, "isotope": "91Zr", "quadrupole_coupling_size_MHz": 21.0, "highest_NQR_line_MHz": 5.7}, "In1": {"Vzz_1e21_V_per_m2": 17.5, "asymmetry": 0.0, "Vzz_axis": "along c", "isotope": "115In", "quadrupole_coupling_size_MHz": 327, "highest_NQR_line_MHz": 54.5}, "In2": {"Vzz_1e21_V_per_m2": -13.2, "asymmetry": 0.0, "Vzz_axis": "along c", "isotope": "115In", "quadrupole_coupling_size_MHz": 246, "highest_NQR_line_MHz": 41.0}, "In3": {"Vzz_1e21_V_per_m2": -12.7, "asymmetry": 0.95, "Vzz_axis": "along c", "isotope": "115In", "quadrupole_coupling_size_MHz": 237, "highest_NQR_line_MHz": 36.5}}}, "ground_state": {"method": "r²SCAN", "program": "dft", "energy_above_hull_meV_per_atom": 0, "magnetic_order": "none"}, "notes_on_the_results": {"notes": ["By Löwdin's projections, In1's p orbital along the axis of Vzz holds 0.54 electrons, and the two across it 0.75 each on average; In2's p orbital along the axis of Vzz holds 0.95 electrons, and the two across it 0.71 each on average; In3's p orbital along the axis of Vzz holds 0.88 electrons, and the two across it 0.70 each on average. These counts move charge from anions to cations, so they compare only between sites with like neighbours, and to about 0.03 electron. In our tests such counts followed large changes of a gradient, but not always those of about 10%.", "At Zr, a coarser mesh of k-points may change the gradient by up to a quarter, or by 0.04 × 10²¹ V/m² where it is small.", "Where the asymmetry is near 1, Vzz's sign and axis say little."]}, "run_times": {"this_property": ["r²SCAN single point with electric field gradients, 2 runs (10 atoms): 10 s (882 k-points) and 21 s (1,728 k-points) on 16 vCPUs (AMD EPYC).", "r²SCAN single point (10 atoms, 400 k-points): 27 s on 4 vCPUs (AMD EPYC).", "Together these used 10 vCPU-minutes."]}}